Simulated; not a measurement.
{"material": "amorphous Sb₄₀Se₅₅S₅", "nominal_atomic_percent": {"S": 5.0, "Sb": 40.0, "Se": 55.0}, "how_its_cells_were_made": "A learned potential (a NEP) cooled 6 melts of about 100 atoms (starting temperature 1200 K) at 0.7 to 6.3 K/ps, under 0.3 GPa, and another, PET-MAD, annealed them. VASP, in r²SCAN+rVV10 without spin, then relaxed each glass's atoms and volume at 0 K. The melts were cooled under a load, which was chosen to bring six trial glasses near their measured densities. So fast a quench leaves more disorder than a real glass has, and the composition may really crystallise or unmix.", "cells": 6, "density": {"method": "The volume that VASP's r²SCAN+rVV10 gave after the learned potential's quench.", "known_error": "It was about 4% under the measured density in 32 chalcogenide glasses and films.", "g_per_cm3": 5.11}, "thermal_conductivity": {"method": "Calculated by the harmonic theory of Allen and Feldman, in r²SCAN+rVV10 without spin, by our plane-wave PAW DFT code. That relaxed each cell's atoms again at its volume, to 0.003 eV/Å, and found its force constants by perturbation theory, at 300 eV and Γ. They were interpolated to 4×4×4 wavevectors, with the long-ranged forces of the Born charges. A mode's diffusivity sums its couplings to the others by the heat flux, and we gave that sum's delta function a Gaussian's standard deviation of 0.33 to 0.34 meV, which is four spacings of the lower half of the modes. The modes have Bose–Einstein statistics, and the structure is frozen at every temperature. Anharmonicity, the long free paths of sound waves, any electrons' heat and a film's interfaces are left out.", "known_error": "It usually reads low, and it failed its check on changes. For about 35 chalcogenide glasses and films at room temperature, it gave a median of about 0.75 of the measured value, and 0.6 to 1.15 for eight in ten. Most bulk selenides read about 0.7, as did Ge₂Sb₂Te₅, the best-measured film, while one laboratory's films and two Te-rich glasses mostly read high. It followed the changes among bulk Ge–Ga–Se glasses, but among like tellurides it did worse than assuming none. Other temperatures are unchecked, and many such glasses soften or crystallise below 600 K.", "numerical_tests": "In tests on about ten chalcogenide cells, another k-point moved the value at 300 K by up to 4%, and the recommended 500 eV by about 1% at most. Leaving out the Born charges' forces lowered it by 2 to 6%. VASP's force constants, with our own sum, gave 7% more in one cell. Twice the atoms moved GeSe₂'s by −1 ± 3%.", "cautions": ["Some of these results are doubtful; see the notes after them."], "at_300_k_w_per_m_k": 0.187, "its_standard_error_over_the_cells": 0.004, "by_cell_at_300_k_w_per_m_k": {"1": 0.202, "2": 0.176, "3": 0.193, "4": 0.189, "5": 0.183, "6": 0.178}, "thermal_diffusivity_at_300_k_mm2_per_s": 0.142, "by_temperature_w_per_m_k": {"100 K": 0.165, "150 K": 0.177, "200 K": 0.183, "250 K": 0.185, "300 K": 0.187, "400 K": 0.188, "500 K": 0.189, "600 K": 0.189}, "notes_on_the_results": {"cautions": ["In cells 1, 2, 3 and 5, some interpolated modes away from Γ are imaginary, and are left out."]}}, "minimum_thermal_conductivity": {"method": "Cahill and Pohl's formula, for comparison, with the speeds of sound from Voigt's averages of VASP's r²SCAN+rVV10 elastic constants. For those a learned potential proposed how the ions follow a strain.", "known_error": "It reads high. For about 35 chalcogenides, the value at 300 K was a median 1.3 times the measured one, and 1.1 to 2.1 for eight in ten. Such cells' Young's moduli average about 14% under the measured ones, so the speeds are probably a little low.", "longitudinal_and_transverse_speeds_km_per_s": [2.23, 1.17], "at_300_k_w_per_m_k": 0.26, "at_high_temperature_w_per_m_k": 0.26}, "thermodynamics": {"method": "Our harmonic sums over the same r²SCAN+rVV10 modes of our DFT code, at constant volume.", "known_error": "They weren't checked against measurements. They leave out anharmonicity, expansion, the glass transition and the configurational entropy.", "heat_capacity_j_per_g_k": {"100 K": 0.202, "150 K": 0.232, "200 K": 0.246, "250 K": 0.253, "300 K": 0.256, "400 K": 0.261, "500 K": 0.263, "600 K": 0.264}, "vibrational_entropy_at_300_k_j_per_k_and_mole_of_atoms": 44.7, "zero_point_energy_mev_per_atom": 22.4}, "vibrations": {"method": "Our sums over the same harmonic r²SCAN+rVV10 modes and Allen–Feldman diffusivities of our DFT code, with the cells pooled. A participation ratio is 1 where all atoms share a mode's energy equally.", "known_error": "They weren't checked against measurements. In four cells of various glasses, VASP's wavenumbers agreed within about 5 cm⁻¹ (root mean square). So small a cell describes the lowest band poorly, and overstates a localised mode's participation ratio.", "columns": ["per cent of the modes", "their mean diffusivity in mm²/s", "per cent of the conductivity at 300 K", "their mean participation ratio at Γ", "per cent of the infrared intensity at Γ, by the Born charges of every cell"], "by_wavenumber_per_cm": {"0 to 20": [2.9, 0.493, 10.4, 0.42, 0.6], "20 to 40": [9.7, 0.298, 20.9, 0.49, 2.8], "40 to 60": [12.5, 0.212, 19.1, 0.48, 4.6], "60 to 80": [12.7, 0.157, 14.4, 0.46, 6.7], "80 to 100": [11.3, 0.125, 10.1, 0.41, 7.9], "100 to 120": [7.7, 0.089, 4.9, 0.3, 8.6], "120 to 140": [4.4, 0.068, 2.1, 0.16, 8.1], "140 to 160": [4.5, 0.071, 2.2, 0.13, 13.6], "160 to 180": [6.9, 0.088, 4.2, 0.23, 18.2], "180 to 200": [9.4, 0.09, 5.8, 0.29, 10.8], "200 to 220": [10.6, 0.069, 4.9, 0.28, 7.1], "220 to 240": [4.2, 0.028, 0.8, 0.12, 2.4], "240 to 260": [0.4, 0.009, 0.0, 0.02, 1.0], "260 to 280": [0.8, 0.014, 0.1, 0.02, 2.3], "280 to 300": [1.1, 0.013, 0.1, 0.02, 3.2], "300 to 320": [0.9, 0.004, 0.0, 0.02, 1.7], "320 to 340": [0.2, 0.001, 0.0, 0.01, 0.3]}}, "dielectric_response": {"method": "Perturbation theory in r²SCAN+rVV10 by our DFT code, on one shifted k-point, with the ions' part from the harmonic modes at Γ. One soft mode can dominate that part in a cell, so these are medians over every cell.", "known_error": "These weren't checked against measurements, and defect levels in a quenched cell's gap can inflate them. In 99 chalcogenide cells the electronic constant was a median 6% above that of a method in VASP, and the static one 9%. In cells 2, 4, 5 and 6, the program warned that the k-points may be too few for this response.", "electronic_dielectric_constant": 10.5, "static_dielectric_constant": 34.7, "mean_born_charges_e": {"S": -2.35, "Sb": 3.33, "Se": -2.22}}, "notes_on_the_results": {"remarks": ["1 of the 6 melts showed Bragg peaks at first, and ended amorphous only when cooled again, faster."]}, "run_times": ["r²SCAN+rVV10 relaxation, perturbation theory with a field and Allen–Feldman sums in our DFT code, 6 runs (100 atoms): 974 to 1,159 s each on 16 vCPUs (AMD EPYC)."]}